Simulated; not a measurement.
{"formula": "Ag2ZnZr2F14", "space_group": "C2/m", "property": "surface energy and band edges", "of": {"face": "(1 1 1)", "terminations": ["F, with Zn at 0.12 Å beneath it as cut", "F, with F at 0.17 Å and Zr at 0.49 Å beneath it as cut"]}, "method": {"name": "r²SCAN on a slab", "program": "dft"}, "notes": ["The slab's two sides differ, so its energy and stress are their means, and any pair of numbers is in the order of the terminations.", "The slab is bare and stoichiometric. A learned potential (PET-OMat) chose its cut and starting positions, from which r²SCAN relaxed it, with its middle held.", "The remaining notes are on the crystal's structure and ground state.", "A crystal with this formula and space group has been made, but this one began from another, predicted structure, and needn't have the same arrangement of atoms.", "r²SCAN can choose the wrong magnetic order, or give one to a crystal that really has none."], "caution": "Some of these results are doubtful; see the notes after them.", "structure": {"cell": {"a": 9.022, "b": 6.643, "c": 9.157, "beta": 91}, "sites": [["Ag", "4i", 0.1915, 0, 0.3881], ["Zn", "2a", 0, 0, 0], ["Zr", "4i", 0.392, 0, 0.7947], ["F", "2b", 0, 0.5, 0], ["F", "2c", 0, 0, 0.5], ["F", "4i", 0.1926, 0, 0.8866], ["F", "4i", 0.4011, 0, 0.2872], ["F", "8j", 0.0846, 0.202, 0.1428], ["F", "8j", 0.1835, 0.32, 0.3796]], "relaxed_in": "r²SCAN", "starting_structure": "a calculated one from the Alexandria database", "slab": {"atoms": 190, "thickness_A": 23.0, "surface_cell": {"a": 10.8, "b": 11.2, "gamma": 80.5}}}, "values": {"mean_surface_energy_J_per_m2": null, "ionisation_energy_eV": null, "electron_affinity_eV": null}, "ground_state": {"method": "r²SCAN", "program": "dft", "energy_above_hull_meV_per_atom": 7, "magnetic_order": "antiferromagnetic"}, "notes_on_the_results": {"notes": ["More than 3.5 Å below the face, neighbouring atoms move 0.5 Å against each other as the slab relaxes, so it may no longer be a piece of this crystal. So its figures are unreliable, and none is given as a value.", "The cut breaks 5.0 Zr–F (2.07 to 2.10 Å) and 3.4 Zn–F (2.01 to 2.04 Å) bonds per nm², besides 5.0 Ag–F (2.67 to 2.78 Å) contacts, for the two new faces together.", "The remaining notes are on the crystal's structure and ground state.", "Without a U, the gap in r²SCAN of a compound with moments on an open d shell can be several times too narrow."], "on_the_method": {"known_error": "None applies, since it gives no value."}}, "run_times": {"this_property": ["The learned potential PET-OMat, first guess at the structure, which DFT may not use (38 atoms): 12 s on 4 vCPUs (AMD EPYC).", "The learned potential PET-OMat, screening and relaxations of candidate slabs, 6 runs: from 14 s (at most 96 atoms) to 17 min (at most 200 atoms, 9 faces) on 16 vCPUs (AMD EPYC), summing to 36 min.", "r²SCAN relaxation in a fixed cell, 9 runs (spin-polarised, cell with vacuum): from 81 s (76 atoms, 6 k-points, 7 steps) to 33 min (190 atoms, 6 k-points, 12 steps) on 16 vCPUs, summing to 69 min.", "r²SCAN relaxation in a fixed cell (114 atoms, 28 k-points, spin-polarised, cell with vacuum, 6 steps): 9.5 min on 32 vCPUs (Intel Xeon).", "r²SCAN single point, 24 runs (spin-polarised): from 18 s (38 atoms, 24 k-points) to 23 min (114 atoms, 40 k-points, cell with vacuum) on 16 vCPUs, summing to 1.9 h.", "r²SCAN single point, 2 runs (114 atoms, 50 k-points, spin-polarised, cell with vacuum): 7.2 to 12 min each on 32 vCPUs.", "r²SCAN single point with band energies, 4 runs (spin-polarised): from 13 s (38 atoms, 16 k-points, bands at 1 k-point) to 13 min (190 atoms, 9 k-points, bands at 14 k-points, cell with vacuum) on 16 vCPUs (AMD EPYC), summing to 32 min.", "HSE06 single point with band energies (38 atoms, 16 k-points, bands at 3 k-points, spin-polarised): 3.3 min on 32 vCPUs (Intel Xeon).", "HSE06 single point (114 atoms, 4 k-points, spin-polarised, cell with vacuum): 12 min on 16 vCPUs (AMD EPYC).", "HSE06 single point, 2 runs (76 atoms, 8 k-points, spin-polarised, cell with vacuum): 18 min each on 32 vCPUs (Intel Xeon).", "Together these used 106 vCPU-hours.", "These runs were for 7 cuts of its faces together."]}}